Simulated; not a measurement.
{"formula": "Cd2BeO3", "space_group": "Cmc2_1", "property": "large polarons", "method": {"name": "r²SCAN, by Fröhlich's model and Feynman's solution of it, from the band masses, the Born charges and the vibrations at Γ", "program": "dft", "known_error": "In our tests on six simple semiconductors and halides, the electrons' coupling lay within 20% of the value that follows from measurements in five (listed by Devreese, arXiv:cond-mat/0004497) and was half of it in CuCl (whose measured phonon we took from memory), and holes, edges of d or f bands and compounds of Pb, Bi or Po weren't tested."}, "notes": ["Masses are in electron masses, at the polar phonons' energy from each band edge, and α is the Fröhlich coupling. The model leaves out short-range forces, which can trap a carrier whatever its α.", "Here k is in the reciprocal vectors of the cell that is given.", "The remaining notes are on the crystal's structure and ground state.", "The gap of an oxide of Zn, Cd, In or tetravalent Sn in r²SCAN is often half the real one."], "caution": "Some of these results are doubtful; see the notes after them.", "values": {"electron_frohlich_coupling": 1.01, "electron_polaron_binding_meV": 64, "electron_polaron_mass_m_e": 0.31, "hole_frohlich_coupling": 2.79, "hole_polaron_binding_meV": 183, "hole_polaron_mass_m_e": 3.7, "mean_longitudinal_polar_phonon_meV": 62}, "structure": {"cell": {"a": 10.066, "b": 5.78, "c": 4.972}, "sites": [["Cd", "8b", 0.1554, 0.186, 0], ["Be", "4a", 0, 0.3484, 0.4795], ["O", "4a", 0, 0.4127, 0.1562], ["O", "8b", 0.1367, 0.1936, 0.5453]], "relaxed_in": "r²SCAN", "starting_structure": "a calculated one from the Alexandria database"}, "ground_state": {"method": "r²SCAN", "program": "dft", "energy_above_hull_meV_per_atom": 82, "magnetic_order": "none"}, "notes_on_the_results": {"notes": ["ε∞ is 4.53 and ε₀ is 11.2, and 1/ε∞ − 1/ε₀, as a mean over directions, is 0.131. The longitudinal polar modes that screen most lie between 40 and 100 meV.", "Electrons, at Γ: the conductivity mass is 0.26, and α uses ⟨√m⟩² = 0.26. Summed over the polar modes, α is 1.01, and with a mean phonon of 62 meV the length √(ħ/2mω) is 15.3 Å. The polaron is bound by 63.9 meV, and its mass is 0.31.", "Holes, at a point near k = (0, 0, 0.48): the conductivity mass is 1.7, and α uses ⟨√m⟩² = 2.1, over 2 bands. Summed over the polar modes, α is 2.79, and with a mean phonon of 63 meV the length √(ħ/2mω) is 5.4 Å. The polaron is bound by 183 meV, and its mass is 3.7. With the band's anisotropy, the coupling is taken to add to the polaron's mass as α = 3.47 would in a round band. The bands' mixing, which is left out, would make the polaron heavier. By direction and band, the masses run from about 0.47 to 5.9 or more, so one mass stands for them only roughly. So heavy a carrier, with so short a length, may really be a small polaron, which this model doesn't describe. Another valley at a point near k = (1, 0, 0.42), 0.06 eV further from the gap, is left out.", "With so narrow a calculated gap, ε∞ and a light band's mass can be far off, and the polarons' values with them."]}, "run_times": {"this_property": ["r²SCAN DFPT Γ-point phonons, permittivity and Born charges with their ground state (12 atoms, 160 k-points, further k-points of its own for the field's response): 1.7 min on 16 vCPUs (AMD EPYC).", "r²SCAN single point with band energies, 6 runs (12 atoms, 72 k-points): from 10 s (bands at 8 k-points) to 20 s (bands at 106 k-points) on 4 vCPUs (AMD EPYC), summing to 79 s.", "Together these used 33 vCPU-minutes."]}}